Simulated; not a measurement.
{"formula": "PbTiO3", "space_group": "C2/c", "property": "point defect", "of": {"defect": "O vacancy", "site": ["O", "8f", 0.102, 0.323, 0.4198]}, "method": {"name": "HSE06 supercell at one k-point, with the atoms held where r²SCAN left them after a search in PBEsol, and corrected for its size", "program": "VASP 6.6.1, with our DFT code for the band gap and the permittivities, and pydefect 0.10.1 for the correction", "known_error": "Seven anion vacancies' levels were 0.5 eV from measured ones on average."}, "notes": ["In such a compound of Pb and Ti, HSE06's gap may be too wide as well as too narrow, and the levels' depths err with it.", "The remaining notes are on the crystal's structure and ground state.", "In a wide-gap oxide of Ti, V, Nb, Ta, Mo or W, the gap in r²SCAN is typically 0 to 15% below the measured edge of absorption, by our tests."], "caution": "Some of these results are doubtful; see the notes after them.", "values": {"host_band_gap_eV": 3.85, "stable_charges": [2, 0], "further_charges_may_be_stable": true, "transition_levels": [{"charges": "+2/0", "above_valence_band_eV": 3.11, "below_conduction_band_eV": 0.74}]}, "structure": {"cell": {"a": 10.282, "b": 11.968, "c": 5.163, "beta": 88.39}, "sites": [["Pb", "8f", 0.1973, 0.1523, 0.2499], ["Ti", "4e", 0, 0.4304, 0.25], ["Ti", "4e", 0, 0.6977, 0.25], ["O", "8f", 0.0962, 0.4388, 0.9158], ["O", "8f", 0.102, 0.323, 0.4198], ["O", "8f", 0.1381, 0.2159, 0.8516]], "relaxed_in": "r²SCAN", "starting_structure": "a calculated one from the Alexandria database"}, "ground_state": {"method": "r²SCAN", "program": "our DFT code", "energy_above_hull_meV_per_atom": 44, "magnetic_order": "none"}, "notes_on_the_results": {"notes": ["Charges from +2 to 0 were calculated, in a supercell of 60 atoms whose images lie 9.5 Å apart. There, at one mean-value k-point, away from Γ, VASP relaxed eight defect structures with PBEsol, and then, with r²SCAN, the best at each charge that the defect held. A relaxation stops, often at its first step in the second functional, once it is predicted to gain under 4 meV more in the first or 8 meV in the second, and that gain is counted. One that runs out of steps may have up to 50 meV left. The size correction (after Kumagai and Oba) uses a static permittivity of 22 to 56 by axis. Of three sites it is on the one that is lowest at a charge of +2, by 0.02 and 0.14 eV in PBEsol. Its other charges were started only there, and on another site its levels may differ.", "VASP then ran HSE06 on four of the defect's structures and on the perfect cell, with the atoms held. Those are the states that were stable in r²SCAN or might become so, and the hybrid hasn't tested any other charge. The valence-band top is the perfect cell's highest level, moved by r²SCAN's step from its k-point to the true top, and the gap of 3.9 eV is HSE06's by our DFT code. These values leave out spin–orbit coupling, which narrows the ground state's gap by 0.09 eV.", "As the Fermi level rises through the gap, the defect's charge goes from +2 to 0. (+2/0) lies 3.11 eV above the valence-band top and 0.74 eV below the conduction-band bottom. It takes more than one electron at once (negative U), and there the charge +1 lies 0.13 eV higher. No negative state was found to be stable in the gap.", "Counting from the valence-band top, the study from r²SCAN's energies, in the same gap, has (+2/0) at 2.98 eV.", "At a charge of +2, its 2 nearest Ti (at first 1.89 to 1.99 Å away) move about 0.25 Å outwards. At a charge of 0, its 2 nearest Ti (at first 1.89 to 1.99 Å away) move about 0.15 Å outwards.", "No run was made at a negative charge, since the search stops where PBEsol shows no level of the defect's own for more electrons, so such a state isn't ruled out.", "The remaining notes are on the crystal's structure and ground state.", "The crystal's relaxation moved far from the starting structure.", "The crystal lies 44 meV per atom above another structure of this formula, a measured one (COD 2107521) in space group P4mm."]}, "run_times": {"this_property": ["Our DFT code, r²SCAN single point (20 atoms, 30 k-points): 6 s on 4 vCPUs (AMD EPYC).", "Our DFT code, HSE06 single point with band energies (20 atoms, 16 k-points, bands at 3 k-points): 80 s on 16 vCPUs (Intel Xeon).", "Our DFT code, r²SCAN single point with band energies (20 atoms, 54 k-points, bands at 4 k-points): 16 s on 4 vCPUs (Intel Xeon).", "Our DFT code, r²SCAN DFPT Γ-point phonons, permittivity and Born charges with their ground state (20 atoms, 30 k-points, further k-points of its own for the field's response): 29 s on 16 vCPUs (AMD EPYC).", "pydefect, finite-size charge corrections, 14 runs: 2 to 5 s each on 4 vCPUs, summing to 32 s.", "Its runs, timed or not, include those on the perfect crystal, and the semilocal search for the defect's structures."]}}